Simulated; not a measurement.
{"formula": "MgPt7Si2", "space_group": "I4/mmm", "property": "relaxed structure and formation energy", "method": {"name": "r²SCAN", "program": "our DFT code", "known_error": "On alloys and other crystals with few anions or none in our tests, it missed measured formation enthalpies by 0.05 eV per atom and volumes by 1.5% on average. Its competing phases and elements may have used any of our builds. Put on one zero, their energies agreed within 0.13 meV per atom in nine of ten, but about one magnetic run in fifty ended in another state."}, "notes": ["A learned potential took the relaxation's first steps, and DFT finished it. No distortion of lower symmetry was looked for, except any that an order of spins or orbitals brings, so the crystal may be unstable against one.", "The values with spin–orbit coupling rest on a further run, with no atom moved. All the others leave it out. In our tests on six compounds, our DFT code and VASP differed by 0.01 eV per atom on average in the coupling's effect on the formation energy.", "The hull is built from a list of measured and predicted phases of these elements, in the same method. Most of those were relaxed by a learned potential and then loosely by DFT, which in a few left the potential's cell as it was.", "In our tests the cohesive energies of 22 transition metals missed by 0.4 eV per atom on average, and a compound carries its elements' errors in proportion.", "The states at the Fermi level are averaged over about 0.1 eV.", "A label such as Pt1 counts that element's sites, in the structure's order.", "The formation energy is relative to hcp Mg, fcc Pt and diamond Si.", "Our list of phases has no other structure of this formula, so none was compared."], "values": {"formation_energy_eV_per_atom": -0.736, "energy_above_hull_meV_per_atom": 0, "cohesive_energy_eV_per_atom": 5.82, "band_gap_eV": 0.0, "states_at_fermi_level_per_eV_per_atom": 0.44, "unenhanced_sommerfeld_coefficient_mJ_per_K2_per_mol_of_atoms": 1.03, "density_g_per_cm3": 15.61, "volume_Å3_per_atom": 15.38, "magnetic_order": "none", "formation_energy_with_spin_orbit_eV_per_atom": -0.699, "band_gap_with_spin_orbit_eV": 0.0, "states_at_fermi_level_with_spin_orbit_per_eV_per_atom": 0.46, "dimensions_of_bonding": 3, "is_polar": false, "nearest_neighbours_Å": {"Pt–Si": 2.42, "Mg–Pt": 2.81}, "neighbours": {"Mg": "12 Pt (4 at 2.81 and 8 at 2.83 Å) [cuboctahedron]", "Pt1": "4 Mg at 2.81 Å and 8 Pt at 2.83 Å [cuboctahedron]", "Pt2": "4 Si at 2.48 Å and 6 Pt (4 at 2.81 and 2 at 2.87 Å)", "Pt3": "2 Si at 2.42 Å (110° apart), 7 Pt (4 at 2.81, 2 at 2.83 and 1 at 2.87 Å) and 2 Mg at 2.83 Å", "Si": "8 Pt (4 at 2.42 and 4 at 2.48 Å) [cube]"}, "shortest_distances_of_other_pairs_Å": {"Mg–Mg": 3.97, "Si–Si": 3.97}, "lowest_mixture_of_other_formulas": [{"formula": "MgPt5Si", "space_group": "P4/mmm", "share_of_atoms": 0.7, "formation_energy_eV_per_atom": -0.693, "structure_is_from": "Alexandria"}, {"formula": "Pt2Si", "space_group": "I4/mmm", "share_of_atoms": 0.3, "formation_energy_eV_per_atom": -0.769, "structure_is_from": "the Materials Project"}], "energy_above_that_mixture_meV_per_atom": -20}, "structure": {"cell": {"a": 3.969, "c": 19.535}, "sites": [["Mg", "2a", 0, 0, 0], ["Pt", "2b", 0, 0, 0.5], ["Pt", "4d", 0, 0.5, 0.25], ["Pt", "8g", 0, 0.5, 0.1033], ["Si", "4e", 0, 0, 0.326]], "relaxed_in": "r²SCAN", "before_relaxation": {"source": "a calculated one from the Alexandria database", "space_group": "I4/mmm", "cell": {"a": 4.005, "c": 19.64}, "sites": [["Mg", "2a", 0, 0, 0], ["Pt", "2b", 0, 0, 0.5], ["Pt", "4d", 0, 0.5, 0.25], ["Pt", "8g", 0, 0.5, 0.1032], ["Si", "4e", 0, 0, 0.3262]]}}, "notes_on_the_results": {"notes": ["The relaxed crystal is itself among the listed phases, one from Alexandria.", "No lower state came from starting with parallel or opposed spins."]}, "run_times": {"relaxation_and_ground_state": ["The learned potential PET-MAD, first guess at the structure, which DFT may not use (10 atoms): 12 s on 4 vCPUs (AMD EPYC).", "Our DFT code, r²SCAN single point, 8 runs: from 8 s (10 atoms, 64 k-points, spin-polarised) to 27 s (20 atoms, 100 k-points, spin-polarised, light settings) on 4 vCPUs (AMD EPYC), summing to 1.8 min.", "Our DFT code, r²SCAN single point, 2 runs (20 atoms, 100 k-points, spin-polarised, light settings): 14 to 17 s each on 16 vCPUs (AMD EPYC).", "Our DFT code, r²SCAN relaxation (10 atoms, 256 k-points, 5 steps): 20 s on 4 vCPUs (AMD EPYC).", "Our DFT code, r²SCAN relaxation (10 atoms, 675 k-points, 4 steps): 11 s on 16 vCPUs (AMD EPYC).", "Our DFT code, r²SCAN single point with band energies (10 atoms, 288 k-points, bands at 157 k-points): 9 s on 16 vCPUs (AMD EPYC).", "Our DFT code, r²SCAN single point with density of states (10 atoms, 144 k-points, 1,152-point k-mesh for the density of states): 18 s on 4 vCPUs (AMD EPYC).", "Our DFT code, r²SCAN+SOC single point with density of states (10 atoms, 144 k-points, 1,152-point k-mesh for the density of states): 17 s on 16 vCPUs (AMD EPYC).", "Together these used 29 vCPU-minutes."]}}